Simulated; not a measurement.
{"formula": "SrPd3Ga5", "space_group": "Cmcm", "property": "optical response and colour of a metal", "method": {"name": "r²SCAN", "program": "dft", "known_error": "In our tests on 21 metals, its reflectance near 633 nm missed the measured one by 4 percentage points in the median, but by 19 to 28 in copper, TiN and AuAl₂, and in an earlier test by 38 in VN."}, "notes": ["The spectrum is that of independent particles, without local fields or spin–orbit coupling. The free electrons' damping isn't calculated, but taken as 0.1 eV. The transitions between bands are smeared by 0.1 eV, and their lifetimes, which would smooth peaks and dips, are left out.", "A reflectance is a flat surface's at normal incidence, and the colour is that of its mirror reflection in daylight. They and ε are means over polarisations. The film is free-standing and has that mean ε, and the sunlight is AM1.5G. The sphere is far smaller than the wavelength, and a value for a range is a mean over photon energy.", "The lowest plasmon is taken as the first energy at which ε₁ rises through zero with an ε₂ under 2, or under 5 if that zero is sharp. The strongest peak of energy loss can lie far higher. Over 8 eV ε₁ often grazes zero, so the plasmon can be many eV wide, and another zero could have counted. Its energy hasn't been tested against measurement."], "structure": {"cell": {"a": 4.138, "b": 12.847, "c": 12.78}, "sites": [["Sr", "4c", 0, 0.1582, 0.25], ["Pd", "4c", 0, 0.8657, 0.25], ["Pd", "8f", 0, 0.3944, 0.5427], ["Ga", "4a", 0, 0, 0], ["Ga", "8f", 0, 0.2025, 0.56], ["Ga", "8f", 0, 0.4379, 0.1522]], "relaxed_in": "r²SCAN", "starting_structure": "a calculated one from the Alexandria database"}, "values": {"unscreened_plasma_energy_of_free_electrons_eV": 4.37, "least_unscreened_plasma_energy_over_polarisations_eV": 2.75, "polarisation_of_plasmon_and_onset": "along a", "lowest_plasmon_eV": 13.17, "interband_onset_eV": null, "reflectance_percent": {"450 nm": 49, "550 nm": 58, "633 nm": 65, "650 nm": 66}, "permittivity_at_633_nm": {"ε1": -9.1, "ε2": 15}, "interband_ε2": {"0.5 eV": 74, "0.75 eV": 66, "1 eV": 40, "1.25 eV": 30, "1.5 eV": 24, "2 eV": 14, "3 eV": 10, "5 eV": 5.3}, "plasmonic_quality_−ε1/ε2_at_633_nm": 0.63, "colour_CIELAB": {"L*": 81, "a*": 4, "b*": 9, "C*": 10}, "sunlight_absorbed_by_an_opaque_piece_percent": 34, "daylight_through_a_10_nm_film_percent": 34, "width_of_hyperbolic_range_eV": 0.0, "absorption_of_a_small_sphere_in_water_um2_per_um3": {"400 to 700 nm": 22, "700 to 1350 nm": 4.0}, "mean_interband_ε2_from_800_to_2500_nm": 45}, "ground_state": {"method": "r²SCAN", "program": "dft", "energy_above_hull_meV_per_atom": 78, "magnetic_order": "none"}, "notes_on_the_results": {"notes": ["The free electrons' plasma energy is 4.37 eV (5.4 along a, 2.8 along b and 4.6 along c). The plasmon is given for light polarised along a, where the crystal conducts best. With the transitions between bands, the lowest plasmon lies at 13.17 eV, where that polarisation's ε₁ rises through zero and ε₂, with the free electrons' part, is 0.84.", "For light polarised along a, the ε₂ of the transitions between bands is already over 1 at 0.3 eV, the lowest energy that is looked at, so no onset is given. A clear window, in which it stays under 1 just above the plasmon, is looked for only where the plasmon lies under 5 eV.", "At 633 nm, depending on the polarisation, it reflects 64% along a, 63% along b and 68% along c, a contrast of 5 points.", "The absorption of a small sphere of it in water has no strong, clear peak between 0.5 and 5 eV, but rises to 86 μm² per μm³ by 5 eV. The sphere's plasmon needs ε₁ near −3.5 and a small ε₂.", "From 0.45 eV to 0.77 eV, ε₁ is negative for one polarisation and positive for another, and that is the widest of several such stretches. But to count as hyperbolic it has to be larger in size than ε₂ in both, and no such range is 0.05 eV wide. Within that stretch it comes nearest at 0.60 eV, where ε is −58 + 83i along a, 9.9 + 67i along b and −51 + 85i along c."]}, "run_times": {"this_property": ["r²SCAN single point with independent-particle optics (18 atoms, 192 k-points, 271 bands, k·p interpolation between the k-points): 3.6 min on 16 vCPUs (Intel Xeon)."]}}